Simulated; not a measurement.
{"material": "amorphous SiO₂/largely crystalline HfO₂ with an oxide layer of 75% Sn and 25% Ce", "family": "dipole layers between amorphous silica and largely crystalline hafnia", "design": {"dopant": "Sn", "codopant": "Ce", "share": 25}, "added_cations_1e14_per_cm2": {"Ce": 1.81, "Sn": 5.44}, "method": "Learned potentials made this structure. NEP89 quenched the two films, and PET-MAD relaxed them, and then, with every mass set to 25 u, melted the middle of the stack at 5000 K, held it at 3200 K for 4.5 ps, cooled it to 1400 K in 9 ps and then to 100 K, and relaxed it. r²SCAN at 500 eV (PAW, Γ point, dipole correction) then relaxed it for up to 12 steps, towards 0.12 eV/Å. Atoms tagged 0 stayed where the potentials put them, and those tagged 2 moved as one body. The undoped stacks' and crystalline oxides' values were calculated beforehand in the DFT code, with the same PAW files. A threshold shift is the vacuum step of a blank, which is the same stack with a layer of HfO₂, less this stack's.", "check_against_measurements": "This method missed its check: for six elements, differences between mean shifts were 0.32 V off, where 0.25 was allowed and predicting no change gives 0.44. That supports a large change's direction, and not its size. The other quantities are unchecked. No measured shift was compared for Ce. No measured shift was compared for Sn.", "limits": "There is no silicon channel, gate metal or fixed charge, and the layer was put at the interface by hand. The potentials have no explicit long-range electrostatics. PET-MAD's energies favour large dipoles more than r²SCAN's do, so it probably exaggerates differences between layers. The slab's free faces can set its gap. The melt's height is fixed by an assumed volume for each oxide, which the added thickness mostly repeats.", "note": "This is one small glass. Its step scatters from glass to glass by 0.6 to 1.2 V, depending on the layer, so only the mean of many is a prediction. A state's shares are as the DFT code divides it among the atoms, and another division would give other shares.", "zero_of_the_shifts": "The blank only adds HfO₂ to HfO₂, which should shift nothing, yet its vacuum step lies 0.26 ± 0.05 V from that of the stack with no layer, for an unknown cause. So the zero of these shifts is unsure by about that much, and those from the blank were mostly more negative than the measured ones. This layer's mean shift is negative from the blank and positive from the stack with no layer, so the calculation doesn't show which way it moves a threshold.", "threshold_shift_of_all_cells_V": {"mean": -0.17, "standard_error": 0.061, "cells": 120, "mean_from_the_stack_with_no_layer": 0.108}, "r2SCAN": {"vacuum_step_hafnia_less_silica_eV": -1.036, "slab_gap_eV": 1.342, "highest_filled_state_shares": {"O": 0.95, "Si": 0.0, "Hf": 0.01, "Sn": 0.01, "Ce": 0.02}, "lowest_empty_state_shares": {"O": 0.04, "Si": 0.0, "Hf": 0.0, "Sn": 0.0, "Ce": 0.96}, "threshold_shift_V": -0.557, "largest_force_left_eV_per_angstrom": 0.08, "dopants": {"Ce": {"effective_coordination_number": 3.9, "oxygen_bond_angstrom": 2.169, "share_of_its_oxygens_on_Si": 0.44, "share_of_its_oxygens_on_Hf": 0.22}, "Sn": {"effective_coordination_number": 4.86, "oxygen_bond_angstrom": 2.017, "share_of_its_oxygens_on_Si": 0.38, "share_of_its_oxygens_on_Hf": 0.42}}, "Si_O_Si_bridges": 42, "oxygens_on_one_Si": 12, "O_O_bonds": 0}, "structure_from_the_learned_potentials": {"cell_angstrom": [10.5, 10.5, 29.0], "elements": "O O O Si O Si O Si O O O Si Si O Si O Si O O Si O O O Si Si O O O Si Si O Si O Si O Si O Si O Si O O Si O Si O O O O Si O O O O O O O O O O Si O Si O Si O O O O O Si O O O O O Hf O Hf Hf Hf Hf O O O O Hf O O Hf O O Hf O O Hf O O Hf O O O Hf O O O O Hf O Hf Hf O O O Hf O Hf O Hf O Hf O O Hf O O O O O O O O O O Hf Hf O Hf O Hf O O Hf O O O O O O O Sn O O O O O O O O Sn O Ce Sn Sn Sn Ce O Sn", "tags": "000101100101110000010110110111000110101010011011010010101100001101010001111121112211212122222212221121112121221222111212111222212112112122122112111111111111111111111111", "positions_angstrom": [[5.747, 2.725, 7.569], [1.735, 3.892, 5.6], [0.318, 4.396, 7.747], [6.133, 3.095, 9.104], [6.294, 5.914, 7.429], [2.428, 5.808, 12.977], [2.297, 4.068, 9.729], [0.259, 4.372, 6.119], [9.318, 0.576, 5.338], [9.036, 6.389, 11.758], [5.131, 6.697, 5.333], [9.805, 9.59, 10.649], [0.956, 4.852, 9.208], [1.333, 0.312, 17.032], [8.843, 1.992, 5.999], [10.344, 5.91, 5.716], [7.461, 5.685, 8.531], [9.013, 8.357, 5.978], [1.593, 8.544, 7.702], [8.25, 0.266, 12.707], [6.5, 4.325, 5.378], [5.716, 9.293, 9.679], [10.411, 3.863, 15.734], [5.953, 2.95, 5.98], [1.644, 8.014, 9.253], [7.671, 10.262, 14.153], [3.918, 0.04, 8.565], [10.297, 4.608, 10.321], [10.191, 5.264, 11.822], [4.318, 8.988, 8.87], [9.634, 3.344, 5.509], [9.035, 6.769, 6.18], [1.346, 0.962, 8.371], [3.462, 3.729, 10.859], [8.617, 1.813, 12.704], [6.416, 5.857, 5.8], [0.702, 8.858, 10.249], [2.049, 9.017, 6.22], [6.309, 1.607, 9.784], [10.226, 0.905, 8.402], [7.13, 6.466, 9.888], [4.352, 7.884, 7.672], [3.193, 3.701, 6.328], [1.333, 6.444, 9.154], [7.938, 7.3, 11.028], [0.735, 9.336, 5.362], [3.185, 8.309, 9.862], [6.878, 7.695, 12.179], [9.304, 1.963, 7.568], [5.923, 0.24, 10.561], [8.743, 6.346, 7.753], [9.842, 10.011, 7.675], [3.186, 2.338, 11.623], [4.4, 3.028, 5.415], [8.641, 8.536, 10.238], [3.531, 5.275, 6.809], [4.914, 3.77, 9.992], [3.273, 7.189, 13.122], [7.236, 1.981, 5.664], [2.794, 10.474, 6.327], [9.833, 9.723, 6.075], [7.792, 6.409, 5.225], [4.054, 3.018, 16.692], [4.559, 0.056, 11.451], [3.943, 6.858, 6.435], [9.752, 0.569, 9.925], [7.516, 4.09, 8.848], [1.096, 6.046, 12.074], [2.828, 7.73, 5.622], [3.059, 2.506, 7.45], [2.815, 0.906, 7.68], [7.129, 10.451, 11.569], [2.194, 0.356, 19.68], [2.982, 2.724, 15.486], [4.299, 8.002, 17.921], [0.102, 1.331, 14.947], [0.616, 5.747, 23.345], [2.645, 8.906, 16.129], [9.44, 4.252, 18.361], [0.738, 1.732, 19.736], [2.367, 8.411, 22.24], [7.614, 5.748, 23.345], [4.188, 0.03, 18.228], [7.815, 2.534, 15.42], [7.616, 7.0, 21.761], [4.593, 9.51, 13.88], [9.365, 8.411, 22.243], [5.753, 2.959, 19.88], [7.613, 4.276, 21.957], [5.862, 3.16, 22.247], [0.614, 9.526, 21.957], [9.363, 4.6, 23.772], [7.616, 0.495, 23.351], [7.613, 1.749, 21.769], [7.625, 0.149, 18.16], [0.615, 0.494, 23.351], [5.869, 9.848, 23.772], [2.365, 4.597, 23.774], [6.166, 4.115, 18.212], [2.381, 2.838, 20.262], [7.618, 9.528, 21.954], [5.936, 8.167, 20.081], [7.64, 6.78, 19.569], [9.464, 9.416, 16.278], [5.86, 1.792, 23.723], [9.615, 0.445, 19.583], [2.363, 7.04, 23.712], [0.716, 6.791, 19.495], [5.865, 7.042, 23.714], [4.114, 5.747, 23.343], [0.941, 9.735, 15.211], [4.111, 4.274, 21.954], [9.363, 9.846, 23.775], [9.366, 1.79, 23.723], [2.481, 9.423, 18.239], [9.238, 8.166, 20.041], [5.938, 9.555, 18.518], [2.362, 1.787, 23.725], [9.286, 9.382, 18.308], [5.862, 4.602, 23.769], [4.004, 1.562, 19.63], [7.836, 2.906, 18.184], [0.242, 5.783, 17.585], [2.363, 3.157, 22.25], [0.614, 6.999, 21.759], [4.115, 7.0, 21.759], [2.367, 9.845, 23.77], [1.978, 5.33, 14.457], [9.367, 7.04, 23.717], [9.42, 2.974, 20.141], [2.507, 8.227, 20.041], [0.614, 1.747, 21.768], [0.411, 2.811, 18.059], [5.911, 0.472, 19.964], [9.363, 3.159, 22.248], [4.061, 6.791, 19.624], [4.112, 1.748, 21.767], [5.868, 8.411, 22.24], [9.491, 5.643, 19.826], [4.117, 0.494, 23.35], [4.119, 9.527, 21.956], [7.737, 5.39, 17.994], [7.72, 1.532, 19.635], [0.615, 4.274, 21.957], [2.415, 5.756, 19.426], [3.432, 4.887, 12.025], [4.6, 4.521, 17.015], [9.925, 4.268, 13.036], [5.929, 7.338, 15.085], [5.97, 9.843, 16.31], [1.224, 2.273, 16.331], [7.621, 8.101, 17.976], [5.494, 2.226, 16.777], [5.762, 5.658, 19.526], [2.106, 0.052, 13.764], [0.651, 8.413, 18.252], [5.238, 1.76, 13.925], [8.859, 6.22, 15.299], [3.234, 2.502, 17.984], [0.351, 5.919, 15.516], [9.568, 9.866, 12.248], [7.989, 8.03, 15.328], [9.363, 2.804, 14.254], [3.672, 0.994, 13.065], [4.514, 8.529, 15.699], [4.822, 8.246, 12.25], [0.468, 7.838, 14.827], [6.467, 1.111, 15.331]]}, "structure_after_r2SCAN": {"cell_angstrom": [10.5, 10.5, 29.0], "elements": "O O O Si O Si O Si O O O Si Si O Si O Si O O Si O O O Si Si O O O Si Si O Si O Si O Si O Si O Si O O Si O Si O O O O Si O O O O O O O O O O Si O Si O Si O O O O O Si O O O O O Hf O Hf Hf Hf Hf O O O O Hf O O Hf O O Hf O O Hf O O Hf O O O Hf O O O O Hf O Hf Hf O O O Hf O Hf O Hf O Hf O O Hf O O O O O O O O O O Hf Hf O Hf O Hf O O Hf O O O O O O O Sn O O O O O O O O Sn O Ce Sn Sn Sn Ce O Sn", "tags": "000101100101110000010110110111000110101010011011010010101100001101010001111121112211212122222212221121112121221222111212111222212112112122122112111111111111111111111111", "positions_angstrom": [[5.747, 2.725, 7.569], [1.735, 3.892, 5.6], [0.318, 4.396, 7.747], [6.168, 3.115, 9.075], [6.294, 5.914, 7.429], [2.59, 5.956, 12.796], [2.413, 4.192, 9.588], [0.259, 4.372, 6.119], [9.318, 0.576, 5.338], [9.259, 6.571, 11.508], [5.131, 6.697, 5.333], [9.859, 9.633, 10.603], [1.019, 4.889, 9.14], [1.332, 0.733, 16.86], [8.843, 1.992, 5.999], [10.344, 5.91, 5.716], [7.461, 5.685, 8.531], [9.013, 8.357, 5.978], [1.593, 8.544, 7.702], [8.345, 0.439, 12.531], [6.5, 4.325, 5.378], [5.762, 9.306, 9.624], [10.438, 4.214, 15.533], [5.953, 2.95, 5.98], [1.676, 8.035, 9.249], [7.741, 10.517, 13.987], [3.918, 0.04, 8.565], [10.41, 4.585, 10.276], [10.349, 5.419, 11.666], [4.332, 8.992, 8.866], [9.634, 3.344, 5.509], [9.035, 6.769, 6.18], [1.346, 0.962, 8.371], [3.539, 3.841, 10.734], [8.763, 1.97, 12.478], [6.416, 5.857, 5.8], [0.748, 8.894, 10.243], [2.049, 9.017, 6.22], [6.373, 1.634, 9.715], [10.226, 0.905, 8.402], [7.156, 6.507, 9.877], [4.352, 7.884, 7.672], [3.193, 3.701, 6.328], [1.306, 6.487, 9.095], [8.046, 7.401, 10.905], [0.735, 9.336, 5.362], [3.208, 8.309, 9.847], [7.115, 7.803, 12.155], [9.304, 1.963, 7.568], [5.97, 0.274, 10.466], [8.743, 6.346, 7.753], [9.842, 10.011, 7.675], [3.185, 2.456, 11.449], [4.4, 3.028, 5.415], [8.667, 8.658, 10.092], [3.531, 5.275, 6.809], [4.995, 3.847, 9.931], [3.433, 7.337, 12.918], [7.236, 1.981, 5.664], [2.794, 10.474, 6.327], [9.833, 9.723, 6.075], [7.792, 6.409, 5.225], [4.22, 3.334, 16.261], [4.617, 0.148, 11.344], [3.943, 6.858, 6.435], [9.786, 0.623, 9.927], [7.516, 4.09, 8.848], [1.262, 6.182, 11.888], [2.828, 7.73, 5.622], [3.059, 2.506, 7.45], [2.815, 0.906, 7.68], [7.189, 10.509, 11.471], [2.423, 0.841, 19.408], [3.148, 2.932, 15.065], [4.511, 8.395, 17.572], [0.258, 1.678, 14.7], [0.837, 6.261, 22.942], [2.783, 9.424, 15.921], [9.629, 4.702, 17.951], [0.964, 2.206, 19.359], [2.588, 8.926, 21.838], [7.836, 6.262, 22.942], [4.375, 0.447, 17.932], [7.838, 2.874, 15.079], [7.838, 7.514, 21.359], [4.617, 9.884, 13.779], [9.586, 8.925, 21.841], [5.904, 3.47, 19.439], [7.835, 4.79, 21.555], [6.084, 3.674, 21.845], [0.836, 10.04, 21.555], [9.585, 5.114, 23.37], [7.838, 1.01, 22.948], [7.834, 2.264, 21.367], [7.846, 0.605, 17.754], [0.837, 1.009, 22.949], [6.091, 10.362, 23.37], [2.586, 5.112, 23.372], [6.352, 4.572, 17.771], [2.61, 3.341, 19.854], [7.839, 10.043, 21.551], [6.153, 8.631, 19.701], [7.848, 7.23, 19.178], [9.62, 9.703, 15.889], [6.081, 2.306, 23.321], [9.823, 0.925, 19.205], [2.585, 7.554, 23.31], [0.913, 7.224, 19.122], [6.086, 7.557, 23.312], [4.335, 6.262, 22.941], [1.065, 10.016, 14.952], [4.333, 4.789, 21.552], [9.584, 10.361, 23.373], [9.588, 2.304, 23.321], [2.629, 9.92, 17.987], [9.42, 8.66, 19.642], [6.158, 10.031, 18.195], [2.584, 2.302, 23.323], [9.52, 9.855, 17.939], [6.084, 5.116, 23.367], [4.218, 2.065, 19.248], [8.022, 3.367, 17.777], [0.436, 6.226, 17.226], [2.584, 3.672, 21.847], [0.836, 7.513, 21.357], [4.337, 7.514, 21.357], [2.589, 10.36, 23.368], [2.12, 5.5, 14.275], [9.589, 7.555, 23.314], [9.62, 3.456, 19.739], [2.714, 8.681, 19.675], [0.836, 2.262, 21.365], [0.645, 3.319, 17.732], [6.158, 0.982, 19.588], [9.584, 3.674, 21.846], [4.265, 7.226, 19.278], [4.333, 2.263, 21.365], [6.089, 8.926, 21.838], [9.664, 6.119, 19.43], [4.339, 1.009, 22.948], [4.341, 10.042, 21.554], [7.924, 5.859, 17.56], [7.967, 2.002, 19.235], [0.836, 4.789, 21.555], [2.624, 6.215, 19.034], [3.57, 4.991, 11.898], [4.81, 4.836, 16.495], [10.029, 4.527, 12.928], [5.888, 7.693, 14.621], [6.124, 10.132, 16.034], [1.4, 2.654, 16.035], [7.832, 8.546, 17.59], [5.606, 2.482, 16.475], [5.964, 6.125, 19.08], [2.114, 0.292, 13.451], [0.844, 8.838, 17.904], [5.362, 2.023, 13.593], [9.022, 6.64, 14.888], [3.33, 2.899, 17.541], [0.484, 6.241, 15.187], [9.606, 9.92, 12.197], [8.041, 8.363, 15.122], [9.45, 3.035, 14.033], [3.739, 1.195, 12.892], [4.606, 8.856, 15.543], [5.084, 8.412, 12.346], [0.808, 8.109, 14.532], [6.551, 1.406, 15.031]]}, "run_times": ["melt and quench of 2 cells with the learned potential PET-MAD, 64 runs (168 atoms): 2,030 to 7,468 s each on 4 vCPUs (AMD EPYC, Intel Xeon).", "r²SCAN relaxation, 128 runs (168 atoms): 374 to 7,427 s each on 16 vCPUs (AMD EPYC, Intel Xeon).", "HSE06 single point, 3 runs (168 atoms): 549 to 1,929 s each on 16 vCPUs (AMD EPYC, Intel Xeon)."]}